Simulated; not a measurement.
{"formula": "Nb4WMo3", "space_group": "P4/mmm", "property": "orbital make-up of the electronic states", "method": {"name": "r²SCAN, with Löwdin's projections of the states", "program": "our DFT code", "known_error": "In our tests on 61 crystals, our DFT code and VASP agreed within 0.05 eV on a centre and 1 point on a share nine times in ten, but another choice of orbitals often changes a share by 10 to 60% of itself, and typically moves a centre by 0.1 eV, or by 0.3 for an early metal's d and 0.7 for a metal's p."}, "notes": ["Our DFT code projects the states on free atoms' orbitals, made orthogonal by Löwdin's method, and our own script averages over energy, so counts and shares are approximate.", "A shell's centre is the mean energy of the middle 80% of its filled states, over all its element's atoms, and its marks are the means around their 10% and 90% points. Its count includes its share of the bonds, so a formally empty shell has one too.", "Energies are from the Fermi level, and states are counted down to −17 eV. A shell may have gaps between its marks, so its centre is a mean and needn't be a level. Weight in a distant band can pull a mark far out, and the centre too.", "Densities of states are of both spins, and are converged to about 5%, except beside narrow peaks and in dips. Those at the Fermi level are averaged over about 0.1 eV, so beside a steep edge they take in its tail.", "The rest of the states lies in shells that aren't named, such as most elements' outer s, or in no orbital, as between the atoms. Most metals' empty p shells aren't projected on, so their neighbours' counts and shares take in part of that weight.", "These states are calculated without spin–orbit coupling, which would split W 5d."], "structure": {"cell": {"a": 3.22, "c": 12.898}, "sites": [["Nb", "2g", 0, 0, 0.1258], ["Nb", "2g", 0, 0, 0.3753], ["W", "1c", 0.5, 0.5, 0], ["Mo", "1d", 0.5, 0.5, 0.5], ["Mo", "2h", 0.5, 0.5, 0.2502]], "relaxed_in": "r²SCAN", "starting_structure": "a calculated one from the Alexandria database"}, "values": {"filled_shells": {"Nb 4d": {"electrons_per_atom": 4.2, "centre_eV": -2.11, "lower_mark_eV": -3.9, "upper_mark_eV": -0.6}, "W 5d": {"electrons_per_atom": 4.9, "centre_eV": -2.07, "lower_mark_eV": -3.9, "upper_mark_eV": -0.5}, "Mo 4d": {"electrons_per_atom": 5.3, "centre_eV": -1.98, "lower_mark_eV": -3.7, "upper_mark_eV": -0.5}}, "states_at_the_fermi_level_per_eV_per_atom": 0.56, "mean_states_per_eV_per_atom_in_ranges_from_the_fermi_level": {"−1.5 to 0 eV": 1.24, "−0.3 to 0 eV": 0.67, "0 to 0.3 eV": 0.56, "0 to 1.5 eV": 0.46}, "shares_at_the_fermi_level_percent": {"Nb 4d": 35, "Mo 4d": 34, "W 5d": 11, "the rest": 20}, "states_at_the_fermi_level_per_eV_per_atom_of_its_element": {"Nb 4d": 0.39, "W 5d": 0.51, "Mo 4d": 0.51}}, "ground_state": {"method": "r²SCAN", "program": "our DFT code", "energy_above_hull_meV_per_atom": 9, "magnetic_order": "none"}, "notes_on_the_results": {"notes": ["Within 1.5 eV of the Fermi level the density of states, per eV and atom and averaged over about 0.1 eV, is highest (1.88) at −0.75 eV. It stays above half of that from −2.43 to −0.28 eV, which reaches beyond those 1.5 eV. Within 1.5 eV of the Fermi level it is lowest (0.32) at +1.15 eV."]}, "run_times": {"this_property": ["Our DFT code, r²SCAN single point with density of states (8 atoms, 363 k-points, 2,000-point k-mesh for the density of states): 33 s on 4 vCPUs (AMD EPYC)."]}}